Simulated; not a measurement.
{"formula": "CsPt(HF2)F4", "space_group": "C2", "property": "relaxed structure and formation energy", "method": {"name": "r²SCAN", "program": "our DFT code", "known_error": "On oxides and halides in our tests, it missed measured formation enthalpies by 0.07 eV per atom and volumes by 1% on average. Its competing phases and elements may have used any of our builds. Put on one zero, their energies agreed within 0.13 meV per atom in nine of ten, but about one magnetic run in fifty ended in another state."}, "notes": ["The values with spin–orbit coupling rest on a further run, with no atom moved. All the others leave it out. In our tests on six compounds, our DFT code and VASP differed by 0.01 eV per atom on average in the coupling's effect on the formation energy.", "The hull is built from a list of measured and predicted phases of these elements, in the same method. Most of those were relaxed by a learned potential and then loosely by DFT, which in a few left the potential's cell as it was.", "In our tests the cohesive energies of 22 transition metals missed by 0.4 eV per atom on average, and a compound carries its elements' errors in proportion.", "A label such as F1 counts that element's sites, in the structure's order.", "The formation energy is relative to bcc Cs, fcc Pt, H₂ molecules and F₂ molecules.", "Our list of phases has no other structure of this formula, so none was compared.", "In our tests on compounds of Rh, Ir, Pd, Pt or Au with oxygen or a halogen, the gap in r²SCAN was typically 30 to 50% narrower than HSE06's, which may itself be too wide.", "With spin–orbit coupling a gap in r²SCAN is usually too narrow, so it needn't be nearer the real one than the gap without."], "structure": {"cell": {"a": 8.023, "b": 8.537, "c": 4.82, "beta": 115.46}, "sites": [["Cs", "2a", 0, 0, 0], ["Pt", "2a", 0, 0.4846, 0], ["H", "2b", 0, 0.6408, 0.5], ["F", "4c", 0.0725, 0.6479, 0.7633], ["F", "4c", 0.0776, 0.3288, 0.802], ["F", "4c", 0.2472, 0.4866, 0.3309]], "relaxed_in": "r²SCAN", "before_relaxation": {"source": "a calculated one from the Alexandria database", "space_group": "P1", "cell": {"a": 4.897, "b": 5.731, "c": 6.088, "alpha": 78.51, "beta": 80.46, "gamma": 67.44}, "sites": [["Cs", "1a", 0, 0, 0], ["Pt", "1a", 0.505, 0.4808, 0.477], ["H", "1a", 0.8819, 0.6422, 0.6296], ["F", "1a", 0.0754, 0.7151, 0.5646], ["F", "1a", 0.3722, 0.3816, 0.2415], ["F", "1a", 0.4463, 0.2073, 0.7105], ["F", "1a", 0.565, 0.7584, 0.2501], ["F", "1a", 0.6774, 0.5891, 0.7096], ["F", "1a", 0.9051, 0.2587, 0.4035]]}}, "values": {"formation_energy_eV_per_atom": -1.963, "energy_above_hull_meV_per_atom": 32, "cohesive_energy_eV_per_atom": 3.52, "band_gap_eV": 2.8, "gap_is_direct": false, "least_direct_gap_eV": 2.86, "density_g_per_cm3": 4.94, "volume_Å3_per_atom": 16.56, "magnetic_order": "none", "formation_energy_with_spin_orbit_eV_per_atom": -1.979, "band_gap_with_spin_orbit_eV": 2.63, "least_direct_gap_with_spin_orbit_eV": 2.68, "dimensions_of_bonding": 3, "is_polar": true, "nearest_neighbours_Å": {"H–F": 1.15, "Pt–F": 1.89, "Cs–F": 2.98}, "neighbours": {"Cs": "12 F at 2.98 to 3.43 Å", "Pt": "6 F (2 at 1.89, 2 at 1.94 and 2 at 2.04 Å) [PtF₆ octahedron]", "H": "2 F at 1.15 Å (174° apart)", "F1": "1 H at 1.15 Å, 1 Pt at 2.04 Å and 2 Cs at 3.35 and 3.36 Å", "F2": "1 Pt at 1.89 Å and 2 Cs at 3.11 and 3.43 Å", "F3": "1 Pt at 1.94 Å and 2 Cs at 2.98 and 3.07 Å"}, "lowest_mixture_of_other_formulas": [{"formula": "Cs2PtH4F10", "space_group": "P2_1/c", "share_of_atoms": 0.472, "formation_energy_eV_per_atom": -2.064, "structure_is_by_analogy": true}, {"formula": "CsPt2F9", "space_group": "P-1", "share_of_atoms": 0.333, "formation_energy_eV_per_atom": -1.841, "structure_is_by_analogy": true}, {"formula": "CsPtF5", "space_group": "P2_12_12_1", "share_of_atoms": 0.194, "formation_energy_eV_per_atom": -2.091, "structure_is_by_analogy": true}], "energy_above_that_mixture_meV_per_atom": 32}, "notes_on_the_results": {"notes": ["DFT reaches this structure both by itself and after a learned potential has taken the relaxation's first steps. No distortion of lower symmetry was looked for, except any that an order of spins or orbitals brings, so the crystal may be unstable against one.", "The crystal's relaxation began in space group P1 with 9 atoms in the primitive cell, and ended within 0.03 Å of the higher symmetry of space group C2.", "No moments survive from a start with parallel spins.", "The band gap is indirect, from the zone-boundary point k = (0, 1, 0) to the zone-boundary point k = (0, 0, 0.5). The least direct gap lies at the zone-boundary point k = (0.5, 0.5, −0.5). Here k is in the reciprocal axes of the conventional cell."]}, "run_times": {"relaxation_and_ground_state": ["The learned potential PET-MAD, first guess at the structure, which DFT may not use (9 atoms): 16 s on 4 vCPUs (AMD EPYC).", "Our DFT code, r²SCAN single point, 3 runs (9 atoms): from 13 s (36 k-points) to 34 s (72 k-points, spin-polarised) on 4 vCPUs (Intel Xeon), summing to 76 s.", "Our DFT code, r²SCAN relaxation, 3 runs (9 atoms): from 9 s (72 k-points, 7 steps) to 16 s (280 k-points, 2 steps) on 16 vCPUs (Intel Xeon), summing to 36 s.", "Our DFT code, r²SCAN relaxation, 2 runs (9 atoms): 12 s (36 k-points, 2 steps) and 34 s (48 k-points, 7 steps) on 4 vCPUs (Intel Xeon).", "Our DFT code, r²SCAN single point with band energies (9 atoms, 75 k-points, bands at 240 k-points): 12 s on 16 vCPUs (Intel Xeon).", "Our DFT code, r²SCAN single point with band energies, 2 runs (9 atoms, 75 k-points): 19 s (bands at 15 k-points) and 31 s (bands at 89 k-points) on 4 vCPUs (Intel Xeon).", "Our DFT code, r²SCAN+SOC single point with band energies, 2 runs (9 atoms, 36 k-points): 12 s (bands at 12 k-points) and 21 s (with a search for the band edges over many further k-points) on 16 vCPUs (Intel Xeon).", "Together these used 34 vCPU-minutes."]}}